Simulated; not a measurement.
{"formula": "Co2Se3", "space_group": "P-31c", "property": "relaxed structure and formation energy", "method": {"name": "r²SCAN", "program": "dft", "known_error": "On magnetic metals in our tests, it missed measured formation enthalpies by 0.08 eV per atom and volumes by 2% on average. Its competing phases and elements may have used any of our builds. Put on one zero, their energies agreed within 0.13 meV per atom in nine of ten, but about one magnetic run in fifty ended in another state."}, "notes": ["A learned potential took the relaxation's first steps, and DFT finished it. No distortion of lower symmetry was looked for, except any that an order of spins or orbitals brings, so the crystal may be unstable against one.", "The hull is built from a list of measured and predicted phases of these elements, in the same method. Most of those were relaxed by a learned potential and then loosely by DFT, which in a few left the potential's cell as it was.", "In our tests the cohesive energies of 22 transition metals missed by 0.4 eV per atom on average, and a compound carries its elements' errors in proportion.", "The states at the Fermi level are averaged over about 0.1 eV.", "A label such as Co1 counts that element's sites, in the structure's order.", "The formation energy is relative to ferromagnetic fcc Co (lower in r²SCAN than its usual form) and trigonal Se.", "Without a U, r²SCAN can turn an insulating sulfide or selenide with moments into a metal, as r²SCAN did GaV₄S₈ in our tests, though most such metals had no gap in HSE06 either.", "r²SCAN can give a metal moments that are too large, or that the real one lacks, and can choose the wrong order."], "values": {"formation_energy_eV_per_atom": -0.323, "energy_above_hull_meV_per_atom": 15, "cohesive_energy_eV_per_atom": 3.73, "band_gap_eV": 0.0, "states_at_fermi_level_per_eV_per_atom": 0.28, "unenhanced_sommerfeld_coefficient_mJ_per_K2_per_mol_of_atoms": 0.67, "density_g_per_cm3": 6.81, "volume_Å3_per_atom": 17.3, "magnetic_order": "antiferromagnetic", "kind_of_order_is_decided_in_this_method": true, "net_moment_μB_per_formula_unit": 0.0, "dimensions_of_bonding": 3, "is_polar": false, "nearest_neighbours_Å": {"Co–Se": 2.37}, "neighbours": {"Co1": "6 Se at 2.38 Å [CoSe₆ octahedron, angles 84 to 96°]", "Co2": "6 Se at 2.49 Å and 2 Co at 2.69 Å [CoSe₆ octahedron]", "Co3": "6 Se (3 at 2.37 and 3 at 2.40 Å) and 1 Co at 2.69 Å [CoSe₆ octahedron, angles 83 to 98°]", "Se": "4 Co at 2.37 to 2.49 Å"}, "lowest_mixture_of_other_formulas": [{"formula": "Co3Se4", "space_group": "Fd-3m", "share_of_atoms": 0.7, "formation_energy_eV_per_atom": -0.339, "structure_is_from": "the Materials Project"}, {"formula": "CoSe2", "space_group": "Pnnm", "share_of_atoms": 0.3, "formation_energy_eV_per_atom": -0.335, "structure_is_from": "the Materials Project"}], "energy_above_that_mixture_meV_per_atom": 15}, "structure": {"cell": {"a": 6.159, "c": 10.532}, "sites": [["Co", "2b", 0, 0, 0], ["Co", "2c", "1/3", "2/3", 0.25], ["Co", "4f", "1/3", "2/3", 0.5051], ["Se", "12i", 0.0028, 0.3338, 0.1151]], "relaxed_in": "r²SCAN", "before_relaxation": {"source": "a calculated one from the Open Quantum Materials Database", "space_group": "P-31c", "cell": {"a": 6.18, "c": 10.247}, "sites": [["Co", "2b", 0, 0, 0], ["Co", "2c", "1/3", "2/3", 0.25], ["Co", "4f", "1/3", "2/3", 0.5093], ["Se", "12i", 0.0062, 0.3354, 0.1187]]}}, "notes_on_the_results": {"notes": ["Through its 6 Se, Co1 shares edges with 6 Co, and corners with 6 Co (Co–Se–Co 131°). Through its 6 Se, Co2 shares faces with 2 Co, and corners with 12 Co (Co–Se–Co 129 to 131°). Through its 6 Se, Co3 shares a face with 1 Co, edges with 6 Co, and corners with 3 Co (Co–Se–Co 129°).", "Another structure of this formula, one built by analogy with a form of Co₂S₃, in space group R-3c, lies 29 meV per atom above the crystal.", "The relaxed crystal is itself among the listed phases, one from OQMD.", "It has no gap, as the valence and conduction bands overlap, by at least 0.60 eV."]}, "run_times": {"relaxation_and_ground_state": ["The learned potential PET-OMat, first guess at the structure, which DFT may not use (20 atoms): 8 s on 4 vCPUs (AMD EPYC).", "r²SCAN single point, 3 runs (20 atoms, spin-polarised): from 27 s (48 k-points) to 35 s (75 k-points, light settings) on 4 vCPUs (Intel Xeon), summing to 91 s.", "r²SCAN single point, 58 runs: from 11 s (20 atoms, 196 k-points, light settings) to 2.1 min (20 atoms, 196 k-points, spin-polarised, light settings) on 16 vCPUs, summing to 42 min.", "r²SCAN relaxation (20 atoms, 144 k-points, spin-polarised, 6 steps): 47 s on 16 vCPUs (Intel Xeon).", "r²SCAN single point, 5 runs (20 atoms, 196 k-points, spin-polarised, light settings): 57 s to 5.9 min each on 16 vCPUs (Intel Xeon), summing to 14 min.", "r²SCAN single point with band energies, 3 runs (20 atoms, 320 k-points, spin-polarised): from 53 s (bands at 8 k-points) to 1.9 min (bands at 88 k-points) on 16 vCPUs (Intel Xeon), summing to 3.7 min.", "Together these used 16 vCPU-hours."]}}